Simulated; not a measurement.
{"formula": "InBr", "space_group": "Cmcm", "property": "the electronic and static permittivities, Born charges and optical vibrations at Γ", "method": {"name": "the dielectric response, starting from the crystal as relaxed in HSE06", "program": "our DFT code", "run_in": "HSE06", "as_run": ["Our DFT code calculated the response to a field and the vibrations at Γ by perturbation theory in HSE06, for the relaxed crystal."], "by_quantity": ["birefringence: HSE06, of the electrons alone, at long wavelengths; in size", "refractive index: HSE06, of the electrons alone, at long wavelengths"], "in_general": "Perturbation theory gives the electronic permittivity and, except in most magnets, the Born charges. Where it can't take the ground state's functional, another stands in. Harmonic vibrations give the ions' part. Against measurements, r²SCAN's electronic permittivity was typically 5% off (HSE06's 2%), at worst 31% high or 66% low, and the top frequency 3%. Across 120 crystals, r²SCAN's static permittivity was typically 4% off below 20, and 21% above. Our DFT code gives the electrons' response and force constants. A repeat uses VASP. Our own scripts take slopes where runs give only forces or Berry phases, impose symmetry and sum rules, find the modes, and apply Gonze and Lee's formulas."}, "notes": ["Our DFT code calculated the response to a field and the vibrations at Γ by perturbation theory in HSE06, for the relaxed crystal."], "structure": {"cell": {"a": 4.602, "b": 12.666, "c": 4.66}, "sites": [["In", "4c", 0, 0.1125, 0.25], ["Br", "4c", 0, 0.3501, 0.25]], "relaxed_in": "HSE06", "starting_structure": "a measured one from the Crystallography Open Database"}, "values": {"electronic_permittivity": 6.06, "static_permittivity": 44.0, "refractive_index": 2.461, "birefringence": 0.183, "lowest_optical_vibration_at_Γ_in_cm⁻¹": 23, "highest_vibration_at_Γ_without_the_longitudinal_shift_in_cm⁻¹": 87, "highest_vibration_at_Γ_with_the_longitudinal_shift_in_cm⁻¹": 134}, "notes_on_the_results": {"notes": ["Electronic permittivity ε∞, with the ions held: 5.54 along a, 6.20 along b and 6.43 along c, with a mean of 6.06. Well below the gap and above the vibrations, the mean gives a refractive index of 2.461, and the birefringence is 0.183. Light that passes straight through the layers has indices of 2.353 and 2.536, which differ by 0.183.", "Born charges in e, as means over directions: In +2.19, Br −2.19.", "Static permittivity, with the ions free and the cell held: 41.3 along a, 22.2 along b and 68.5 along c, with a mean of 44.0. For a field straight across the layers it is 22.2. Of the 38.0 that the ions add to the mean, 20.7 comes from the vibration at 34 cm⁻¹ (kinetic energy 59% Br and 41% In), 11.9 from that at 43 cm⁻¹ (59% Br and 41% In) and 5.33 from that at 71 cm⁻¹ (59% Br and 41% In). The polar vibrations' mean frequency, weighted by what each adds and taken over inverse squares, is 39 cm⁻¹.", "Optical vibrations at Γ, without the longitudinal shift, in cm⁻¹: 23, 34*, 40, 43*, 58, 59, 62, 71*, 87. Those marked * are infrared-active. The lowest one's kinetic energy is 100% In, and the highest one's 51% In and 49% Br. With the field that a long polar wave brings, the highest frequency in any direction is 134 cm⁻¹, and that vibration's kinetic energy is 59% Br and 41% In."]}, "run_times": {"this_calculation": ["Our DFT code, HSE06 DFPT Γ-point phonons with their ground state (4 atoms, 144 k-points): 3.7 min on 32 vCPUs (AMD EPYC).", "Our DFT code, HSE06 single point (4 atoms, 36 k-points): 17 s on 16 vCPUs (AMD EPYC).", "Our DFT code, HSE06 DFPT permittivity and Born charges with their ground state (4 atoms, 36 k-points, 240-point k-mesh for the field's response in a reduced basis, 18-point k-mesh for the exact exchange in that response): 4.3 min on 32 vCPUs (AMD EPYC).", "Together these used 4.3 vCPU-hours."]}}